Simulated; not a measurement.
{"formula": "Ca3Cd4ZnO8", "space_group": "C2/m", "property": "Bader charges", "method": {"name": "r²SCAN, with Bader's analysis of the density", "program": "our DFT code", "known_error": "In our tests on over 100 crystals, our DFT code's and VASP's mean charges of an element differed by 0.01 e in the median, and by about 0.3 e at most, in perchlorates, where our DFT code's match a calculation with all the electrons."}, "notes": ["Sites are numbered by element in the order of the structure's list, and are given only where an element's atoms differ by 0.05 e or more.", "A Bader charge is not an oxidation state: in a salt it's usually smaller, and in an alloy it also counts how the atoms share the space.", "Our own script averages the atoms' charges, and gives any maximum of the density on a bond between two like atoms of a non-metal or metalloid to those atoms.", "The remaining notes are on the crystal's structure and ground state.", "The gap of an oxide of Zn, Cd, In or tetravalent Sn in r²SCAN is often half the real one."], "values": {"mean_charges_e": {"Ca": 1.54, "Cd": 1.21, "Zn": 1.28, "O": -1.34}, "charges_of_unlike_sites_e": {"Cd1": 1.17, "Cd2": 1.22, "Cd3": 1.23}, "mean_basin_volumes_Å3": {"Ca": 11.0, "Cd": 14.3, "Zn": 10.3, "O": 13.2}}, "structure": {"cell": {"a": 11.456, "b": 6.626, "c": 6.593, "beta": 124.48}, "sites": [["Ca", "2a", 0, 0, 0], ["Ca", "4f", 0.25, 0.25, 0.5], ["Cd", "2c", 0, 0, 0.5], ["Cd", "2d", 0, 0.5, 0.5], ["Cd", "4e", 0.25, 0.25, 0], ["Zn", "2b", 0, 0.5, 0], ["O", "4i", 0.2385, 0, 0.7384], ["O", "4i", 0.2478, 0, 0.2496], ["O", "8j", 0.0006, 0.2684, 0.2329]], "relaxed_in": "r²SCAN", "starting_structure": "a calculated one from the Alexandria database"}, "ground_state": {"method": "r²SCAN", "program": "our DFT code", "energy_above_hull_meV_per_atom": 46, "magnetic_order": "none"}, "run_times": {"this_property": ["Our DFT code, r²SCAN single point with Bader charges (16 atoms, 192 k-points): 7 s on 16 vCPUs (AMD EPYC)."]}}